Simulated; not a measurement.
{"formula": "C5H9ClI5N5O", "space_group": "P-1", "property": "orbital make-up of the electronic states", "method": {"name": "r²SCAN+rVV10, with Löwdin's projections of the states", "program": "our DFT code", "known_error": "In our tests on 61 crystals, our DFT code and VASP agreed within 0.05 eV on a centre and 1 point on a share nine times in ten, but another choice of orbitals often changes a share by 10 to 60% of itself, and typically moves a centre by 0.1 eV, or by 0.3 for an early metal's d and 0.7 for a metal's p."}, "notes": ["Our DFT code projects the states on free atoms' orbitals, made orthogonal by Löwdin's method, and our own script averages over energy, so counts and shares are approximate.", "A shell's centre is the mean energy of the middle 80% of its filled states, over all its element's atoms, and its marks are the means around their 10% and 90% points. Its count includes its share of the bonds, so a formally empty shell has one too.", "Energies are from the valence-band top, and states are counted down to −12 eV. A shell may have gaps between its marks, so its centre is a mean and needn't be a level. Weight in a distant band can pull a mark far out, and the centre too.", "The shares of the highest filled and the lowest empty state are means over any states that are degenerate with them. Those within 0.3 eV can differ, since a flatter band nearby can outweigh that state.", "The rest of the states lies in shells that aren't named, such as most elements' outer s, or in no orbital, as between the atoms.", "These states are calculated without spin–orbit coupling, which would split I 5p.", "The remaining notes are on the crystal's structure and ground state.", "The gap in r²SCAN+rVV10 is typically 20 to 30% too narrow, by our tests.", "With spin–orbit coupling a gap in r²SCAN+rVV10 is usually too narrow, so it needn't be nearer the real one than the gap without."], "caution": "Some of these results are doubtful; see the notes after them.", "values": {"filled_shells": {"C 2p": {"electrons_per_atom": 2.1, "centre_eV": -6.94, "lower_mark_eV": -10.2, "upper_mark_eV": -2.6}, "H 1s": {"electrons_per_atom": 0.4, "centre_eV": -8.21, "lower_mark_eV": -10.3, "upper_mark_eV": -5.5}, "O 2p": {"electrons_per_atom": 5.0, "centre_eV": -5.25, "lower_mark_eV": -8.6, "upper_mark_eV": -2.8}, "N 2p": {"electrons_per_atom": 3.3, "centre_eV": -6.58, "lower_mark_eV": -10.4, "upper_mark_eV": -2.7}, "I 5p": {"electrons_per_atom": 5.1, "centre_eV": -1.59, "lower_mark_eV": -3.9, "upper_mark_eV": -0.3}, "Cl 3p": {"electrons_per_atom": 5.7, "centre_eV": -1.67, "lower_mark_eV": -2.1, "upper_mark_eV": -1.2}}, "shares_within_0.3_eV_of_the_valence_band_top_percent": {"I 5p": 97, "Cl 3p": 1, "the rest": 1}, "shares_within_0.3_eV_of_the_conduction_band_bottom_percent": {"I 5p": 91, "C 2p": 2, "N 2p": 1, "the rest": 5}, "shares_of_the_highest_filled_state_percent": {"I 5p": 97, "C 2p": 1, "the rest": 1}, "shares_of_the_lowest_empty_state_percent": {"I 5p": 90, "C 2p": 4, "N 2p": 2, "the rest": 4}}, "structure": {"cell": {"a": 8.062, "b": 10.394, "c": 10.572, "alpha": 102.66, "beta": 100.57, "gamma": 91.19}, "sites": [["C", "2i", 0.0268, 0.1886, 0.435], ["C", "2i", 0.0752, 0.3646, 0.358], ["C", "2i", 0.135, 0.2915, 0.2513], ["C", "2i", 0.1361, 0.1537, 0.2345], ["C", "2i", 0.1532, 0.4994, 0.2438], ["H", "2i", 0.0135, 0.8589, 0.4931], ["H", "2i", 0.0526, 0.5741, 0.4162], ["H", "2i", 0.0742, 0.0069, 0.323], ["H", "2i", 0.1748, 0.5898, 0.2132], ["H", "2i", 0.1747, 0.2256, 0.888], ["H", "2i", 0.1792, 0.9715, 0.1372], ["H", "2i", 0.2271, 0.1029, 0.0651], ["H", "2i", 0.2274, 0.3499, 0.0941], ["H", "2i", 0.3707, 0.2487, 0.9366], ["O", "2i", 0.2657, 0.24, 0.9671], ["N", "2i", 0.0194, 0.3168, 0.4518], ["N", "2i", 0.0825, 0.1101, 0.3338], ["N", "2i", 0.0879, 0.4937, 0.3501], ["N", "2i", 0.1833, 0.379, 0.1828], ["N", "2i", 0.1805, 0.0692, 0.1362], ["I", "2i", 0.2637, 0.6391, 0.9692], ["I", "2i", 0.3514, 0.8819, 0.8216], ["I", "2i", 0.3725, 0.4708, 0.741], ["I", "2i", 0.4237, 0.0669, 0.6789], ["I", "2i", 0.5, 0.2981, 0.527], ["Cl", "2i", 0.0553, 0.8135, 0.2498]], "relaxed_in": "r²SCAN+rVV10", "starting_structure": "a measured one from the Crystallography Open Database"}, "ground_state": {"method": "r²SCAN+rVV10", "program": "our DFT code", "energy_above_hull_meV_per_atom": 101, "magnetic_order": "none"}, "notes_on_the_results": {"notes": ["What a shell has below the lowest energy that is counted, as in the 2s bands of N, O and F, is left out, so its count can be short. That limit may run through a band here, so the marks and centres of C 2p, H 1s and N 2p may depend on it.", "The remaining notes are on the crystal's structure and ground state.", "The ground state's band edges weren't searched for again with spin–orbit coupling, so its gap with that may be too wide."]}, "run_times": {"this_property": ["Our DFT code, r²SCAN+rVV10 single point with density of states (52 atoms, 36 k-points, 252-point k-mesh for the density of states): 8.0 min on 16 vCPUs (Intel Xeon)."]}}